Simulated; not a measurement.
{"formula": "BaAlSiH", "space_group": "P3m1", "property": "surface energy and band edges", "of": {"face": "(1 0 -1 0)", "terminations": ["AlH, with Si at 1.25 Å beneath it as cut", "Ba, with Si at 1.25 Å beneath it as cut"]}, "method": {"name": "r²SCAN on a slab, with HSE06 for the band edges that are marked so", "program": "dft", "known_error": "In our tests on ten faces, ionisation energies were on average 0.4 eV off in HSE06 and 0.8 in r²SCAN, and up to 1.1 and 1.7 too low (MgO), and seven faces' affinities 0.3 and 0.4 eV off on average, and up to 0.9 and 1.2; the surface energy is untested."}, "notes": ["The band edges are the crystal's own, and leave out the face's states in the gap, which either side may hold.", "The cut breaks 8.8 Ba–H (2.59 Å), 4.4 Al–Si (2.53 Å) and 4.4 Ba–Si (3.47 Å) bonds per nm², besides 8.8 Ba–Al (3.48 Å) contacts, for the two new faces together.", "The slab's two sides differ, so its energy and stress are their means, and any pair of numbers is in the order of the terminations.", "The slab is bare and stoichiometric. A learned potential (PET-OMat) chose its cut and starting positions, from which r²SCAN relaxed it, with its middle held. A reconstruction may have been missed."], "caution": "Some of these results are doubtful; see the notes after them.", "values": {"mean_surface_energy_J_per_m2": 0.93, "ionisation_energy_eV": [5.7, 2.03], "electron_affinity_eV": [4.73, 1.06], "ionisation_energy_hse06_eV": [5.83, 2.18], "electron_affinity_hse06_eV": [4.64, 0.98], "empty_surface_states_below_conduction_bottom_eV": 0.2, "mean_tensile_surface_stress_averaged_over_directions_N_per_m": 1.2, "outer_atoms_move_out_from_slab_middle_A": [{"Al": -0.03, "H": 1.55}, {"Ba": -0.11}]}, "structure": {"cell": {"a": 4.318, "c": 5.257}, "sites": [["Ba", "1a", 0, 0, 0], ["Al", "1b", "1/3", "2/3", 0.4622], ["Si", "1c", "2/3", "1/3", 0.5419], ["H", "1b", "1/3", "2/3", 0.1338]], "relaxed_in": "r²SCAN", "starting_structure": "a calculated one from the Materials Project", "slab": {"atoms": 24, "thickness_A": 22.4, "surface_cell": {"a": 4.32, "b": 5.26, "gamma": 90.0}}}, "ground_state": {"method": "r²SCAN", "program": "dft", "energy_above_hull_meV_per_atom": 0, "magnetic_order": "none"}, "notes_on_the_results": {"notes": ["Those differ slightly, which adds to the error of any difference between the runs, and can by itself fail a check.", "Relaxing moves H atoms by up to 2.4 Å, so the values are of a face that has rearranged, and may no longer end as it was cut.", "The lowest of the face's empty states lies only 1.26 eV under the lower of the two vacuum levels. If it's on that side, it may reach well outside the face.", "The remaining notes are on the crystal's structure and ground state.", "At its size, the gap in r²SCAN is typically 20 to 40% too narrow, by our tests, and can be under half the real one."]}, "run_times": {"this_property": ["The learned potential PET-OMat, first guess at the structure, which DFT may not use (4 atoms): 7 s on 4 vCPUs (AMD EPYC).", "The learned potential PET-OMat, screening and relaxations of candidate slabs, 5 runs (at most 128 atoms): from 25 s (1 face) to 2.7 min (13 faces) on 16 vCPUs (AMD EPYC), summing to 4.8 min.", "r²SCAN single point, 19 runs: from 6 s (4 atoms, 120 k-points) to 91 s (4 atoms, 2,288 k-points) on 4 vCPUs (Intel Xeon), summing to 11 min.", "r²SCAN single point, 12 runs: from 12 s (16 atoms, 169 k-points, cell with vacuum) to 1.9 min (56 atoms, 65 k-points, cell with vacuum) on 16 vCPUs (Intel Xeon), summing to 10 min.", "r²SCAN single point, 2 runs (32 atoms, cell with vacuum): 31 s (15 k-points) and 2.5 min (104 k-points) on 16 vCPUs (Intel Xeon).", "r²SCAN relaxation in a fixed cell, 7 runs (cell with vacuum): from 13 s (16 atoms, 16 k-points, 6 steps) to 61 s (40 atoms, 15 k-points, 6 steps) on 16 vCPUs, summing to 4.7 min.", "r²SCAN single point with band energies, 2 runs (cell with vacuum): 25 s (24 atoms, 42 k-points, bands at 33 k-points) and 96 s (40 atoms, 24 k-points, bands at 29 k-points) on 16 vCPUs (Intel Xeon).", "r²SCAN single point with band energies, 2 runs (4 atoms, bands at 1 k-point): 5 s (100 k-points) and 6 s (240 k-points) on 4 vCPUs (Intel Xeon).", "HSE06 single point with band energies (4 atoms, 240 k-points, bands at 4 k-points): 49 s on 16 vCPUs (Intel Xeon).", "HSE06 single point, 3 runs (cell with vacuum): from 35 s (16 atoms, 16 k-points) to 55 s (28 atoms, 12 k-points) on 16 vCPUs (Intel Xeon), summing to 2.2 min.", "Together these used 8.2 vCPU-hours.", "These runs were for 7 cuts of its faces together."]}}